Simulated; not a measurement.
{"formula": "HfTiCr4", "space_group": "F-43m", "property": "electric field gradients and quadrupole couplings", "method": {"name": "r²SCAN", "program": "dft", "known_error": "In our tests on 74 crystals, 83 quadrupole couplings of various elements lay typically 10% from the measured ones, and within 25% four times in five, though small ones can be far off."}, "notes": ["The gradients are for atoms at rest. Vzz is the tensor's principal value of largest size. A coupling is the size of eQVzz/h, for the isotope's tabulated quadrupole moment Q (Stone, IAEA, INDC(NDS)-0833, 2021).", "Spin–orbit coupling is left out, which can move the gradients at and beside Hf. In our tests it moved some heavy elements' by next to nothing, and Bi's in Bi₂Se₃ by over half.", "The remaining notes are on the crystal's structure and ground state.", "r²SCAN puts the magnetic metals Cr, Fe and Co too low in energy beside many of their compounds, so one that has been made can seem unstable, most of all where that element is among its competing phases."], "caution": "Some of these results are doubtful; see the notes after them.", "structure": {"cell": {"a": 6.943}, "sites": [["Hf", "4a", 0, 0, 0], ["Ti", "4c", 0.25, 0.25, 0.25], ["Cr", "16e", 0.6248, 0.6248, 0.6248]], "relaxed_in": "r²SCAN", "starting_structure": "a calculated one from the Alexandria database"}, "values": {"sites": {"Hf": {"Vzz_1e21_V_per_m2": 0.0}, "Ti": {"Vzz_1e21_V_per_m2": 0.0}, "Cr": {"Vzz_1e21_V_per_m2": -0.73, "asymmetry": 0.0, "Vzz_axis": "along ⟨111⟩", "isotope": "53Cr", "quadrupole_coupling_size_MHz": 2.66, "highest_NQR_line_MHz": 1.33}}}, "ground_state": {"method": "r²SCAN", "program": "dft", "energy_above_hull_meV_per_atom": 100, "magnetic_order": "none"}, "notes_on_the_results": {"notes": ["At Cr, a coarser mesh of k-points changes the gradient by 8%.", "Among the atoms of Cr, Vzz lies along 4 different directions.", "By Löwdin's projections, Cr's d orbitals hold 5.26 electrons, and dxy + dx²−y² − (dxz + dyz)/2 − dz² is −0.03, with z along the axis of Vzz. These counts move charge from anions to cations, so they compare only between sites with like neighbours, and to about 0.03 electron. A positive imbalance makes Vzz more positive, but uneven p orbitals, which aren't counted, often outweigh it."]}, "run_times": {"this_property": ["r²SCAN single point with electric field gradients, 2 runs (6 atoms): 17 s (13×13×13 k-mesh) and 31 s (17×17×17 k-mesh) on 4 vCPUs (AMD EPYC).", "r²SCAN single point (6 atoms, 1,024 k-points): 13 s on 4 vCPUs (AMD EPYC).", "Together these used 4.1 vCPU-minutes."]}}